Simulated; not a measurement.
{"formula": "Ba3BiN2", "space_group": "Cmcm", "property": "orbital make-up of the electronic states", "method": {"name": "r²SCAN+rVV10, with Löwdin's projections of the states", "program": "our DFT code", "known_error": "In our tests on 61 crystals, our DFT code and VASP agreed within 0.05 eV on a centre and 1 point on a share nine times in ten, but another choice of orbitals often changes a share by 10 to 60% of itself, and typically moves a centre by 0.1 eV, or by 0.3 for an early metal's d and 0.7 for a metal's p."}, "notes": ["Our DFT code projects the states on free atoms' orbitals, made orthogonal by Löwdin's method, and our own script averages over energy, so counts and shares are approximate.", "A shell's centre is the mean energy of the middle 80% of its filled states, over all its element's atoms, and its marks are the means around their 10% and 90% points. Its count includes its share of the bonds, so a formally empty shell has one too.", "What a shell has below the lowest energy that is counted, as in the 2s bands of N, O and F, is left out, so its count can be short.", "Energies are from the valence-band top, and states are counted down to −12 eV, or −17 for Ba 5p and Bi 6s. A shell may have gaps between its marks, so its centre is a mean and needn't be a level. Weight in a distant band can pull a mark far out, and the centre too.", "The shares of the highest filled and the lowest empty state are means over any states that are degenerate with them. Those within 0.3 eV can differ, since a flatter band nearby can outweigh that state.", "The rest of the states lies in shells that aren't named, such as most elements' outer s, or in no orbital, as between the atoms. Most metals' empty p shells aren't projected on, so their neighbours' counts and shares take in part of that weight.", "The empty d shell of Ba is projected on for the shares, and not for the counts.", "The d shell of Ba is wide enough to take in part of the neighbours' states, so its weight in the filled states can be too high.", "These states are calculated without spin–orbit coupling, which would split Ba 5p and Bi 6p.", "The remaining notes are on the crystal's structure and ground state.", "Without spin–orbit coupling, the gap in r²SCAN+rVV10 of a compound of Pb, Bi or Po can be far wider than the real one, as it is in PbTe and Bi₂Te₃.", "r²SCAN+rVV10 can choose the wrong magnetic order, or give one to a crystal that really has none."], "structure": {"cell": {"a": 8.555, "b": 13.076, "c": 6.542}, "sites": [["Ba", "4c", 0, 0.1535, 0.25], ["Ba", "8g", 0.2294, 0.412, 0.25], ["Bi", "4c", 0, 0.6706, 0.25], ["N", "8e", 0.0771, 0, 0]], "relaxed_in": "r²SCAN+rVV10", "starting_structure": "a calculated one from the Alexandria database"}, "values": {"filled_shells": {"Ba 5p": {"electrons_per_atom": 5.9, "centre_eV": -13.93, "lower_mark_eV": -14.6, "upper_mark_eV": -12.8}, "Bi 6s": {"electrons_per_atom": 1.9, "centre_eV": -10.05, "lower_mark_eV": -10.2, "upper_mark_eV": -9.9}, "Bi 6p": {"electrons_per_atom": 4.8, "centre_eV": -1.57, "lower_mark_eV": -2.0, "upper_mark_eV": -1.1}, "N 2p": {"electrons_per_atom": 3.8, "centre_eV": -4.3, "lower_mark_eV": -6.8, "upper_mark_eV": -0.5}}, "shares_within_0.3_eV_of_the_valence_band_top_percent": {"N 2p": 69, "Ba 5d": 20, "Bi 6p": 7, "the rest": 5}, "shares_within_0.3_eV_of_the_conduction_band_bottom_percent": {"Ba 5d": 65, "N 2p": 24, "Bi 6p": 2, "Bi 6s": 1, "the rest": 9}, "shares_of_the_highest_filled_state_percent": {"N 2p": 75, "Ba 5d": 16, "Bi 6p": 5, "the rest": 4}, "shares_of_the_lowest_empty_state_percent": {"Ba 5d": 95, "N 2p": 1, "the rest": 4}}, "ground_state": {"method": "r²SCAN+rVV10", "program": "our DFT code", "energy_above_hull_meV_per_atom": 87, "magnetic_order": "antiferromagnetic"}, "notes_on_the_results": {"notes": ["The highest energy at which Ba 5p holds most of the states is −13.25 eV, and the next band begins 2.45 eV above that."]}, "run_times": {"this_property": ["Our DFT code, r²SCAN+rVV10 single point with density of states, 2 runs (24 atoms, 60 k-points, 252-point k-mesh for the density of states, spin-polarised): 1.9 to 2.0 min each on 16 vCPUs (AMD EPYC).", "Of these, the runs added for the analysis of the shells (methods run: r²SCAN+rVV10) used 30 vCPU-minutes.", "Of these, the runs added for the analysis of the band edges (methods run: r²SCAN+rVV10) used 32 vCPU-minutes.", "A calculation may also rest on runs that weren't added for it."]}}